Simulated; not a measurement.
{"formula": "CeGa2", "space_group": "P6/mmm", "property": "magnetic moments under pressure", "method": {"name": "r²SCAN, from cells of slightly less and more volume with the shape and atoms relaxed, at 0 K", "program": "dft", "known_error": "In our tests of r²SCAN on three strongly magnetic metals, the net moment's fall with pressure was within 12% of the measured one in two of them, but three times too small in YFe₂, and in 29 crystals whose d ln m/d ln V was 1 or more, another meta-GGA found no magnetic order in half, and typically differed by a factor of two in the rest."}, "notes": ["The remaining notes are on the crystal's structure and ground state.", "A real form can lie above another if it is made at high pressure or temperature. DFT can also misrank two forms, as r²SCAN puts rutile above anatase, and hcp Co above bcc.", "r²SCAN leaves the 4f electron of trivalent Ce at the Fermi level, which can make an insulator a metal. A partly filled 4f shell has several states in r²SCAN, and a calculation can end in one that is up to 0.1 eV per atom above the lowest.", "r²SCAN can give a metal moments that are too large, or that the real one lacks, and can choose the wrong order."], "caution": "Some of these results are doubtful; see the notes after them.", "structure": {"cell": {"a": 4.254, "c": 4.334}, "sites": [["Ce", "1a", 0, 0, 0], ["Ga", "2d", "1/3", "2/3", 0.5]], "relaxed_in": "r²SCAN", "starting_structure": "a calculated one from the Materials Project"}, "values": {"hydrostatic_bulk_modulus_GPa": 64.7}, "measured": ["Measured: bulk modulus 72 GPa (powder, high-pressure X-ray diffraction)."], "ground_state": {"method": "r²SCAN", "program": "dft", "energy_above_hull_meV_per_atom": 11, "magnetic_order": "ferromagnetic"}, "notes_on_the_results": {"notes": ["With 2% less and more volume (steps of 0.02 in ln V), and the shape and atoms relaxed, in the same magnetic order, the pressure changes by +1.35 and −1.24 GPa, which is a bulk modulus of 64.7 GPa. Each 1% of volume changes a by 0.25% and c by 0.51%.", "The integral of the spin density's size, which is 0.38 μB per atom, changes by −2.36% when squeezed and by +2.31% when stretched, so d ln m/d ln V is 1.17. The net moment changes by −0.029 and +0.029 μB per formula unit.", "Its elastic constants didn't settle whether the structure is mechanically stable, and these results are for it with its symmetry kept.", "The remaining notes are on the crystal's structure and ground state.", "The crystal lies 11 meV per atom above another structure of this formula, one built by analogy with a form of ThGa₂, in space group I4_1/amd."]}, "run_times": {"this_property": ["r²SCAN relaxation in a fixed cell, 5 runs (3 atoms, 3,840 k-points, spin-polarised, 1 step): 30 to 46 s each on 16 vCPUs (AMD EPYC), summing to 2.9 min."]}}